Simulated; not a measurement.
{"property": "hyperfine couplings of a paramagnetic defect, as ESR and ENDOR would see them", "host": "α-Al₂O₃", "formula": "Al2O3", "defect": "Ca on a site of Al next to Cl on a site of O", "symbol": "Ca_Al–Cl_O", "charge": 1, "spin_S": "1/2", "method": "Every coupling is calculated by DFT, and not measured, in the plane-wave PAW program VASP 6.6.1 (a patched build), with the tensors as in Szász, Hornos, Marsman and Gali (Phys. Rev. B 88, 075202). Each is under its method's name: the screened hybrid HSE06; DD-PBE0, an unscreened hybrid with a share of 1/ε∞ = 0.322 of exact exchange (with ε∞ from r²SCAN in our DFT code); the meta-GGA r²SCAN; or the GGA PBEsol. With less exact exchange a trapped carrier tends to spread further. The cell has 190 sites, on r²SCAN's lattice from our DFT code, with the Γ point alone, a cutoff of 400 eV and the PAW files Al_GW, Ca_sv_GW, Cl_GW and O. The starting structure and the spin came from an earlier search over sites, shapes and spins, in r²SCAN and HSE06 in our DFT code. HSE06 relaxed it at that spin, aiming at forces under 0.05 eV/Å. Each method was then made self-consistent at that one structure and spin, from HSE06's orbitals. The contact term includes VASP's perturbative term for the core's polarisation at O, which VASP finds with a GGA's potential in every method. It leaves out the frozen core's polarisation at Al, Ca and Cl. The calculation is scalar-relativistic, with no spin–orbit coupling, and so has no g shift and no orbital term. It has no vibrations either. Nuclear spins, moments and abundances are from EasySpin's table, after Stone (IAEA INDC(NDS)-0658 and 0650).", "lab_check": "For nuclei other than transition-metal guests' own, the method passed its check against 73 measured couplings of 45 centres: HSE06's median error in a coupling's size was 7%, with 65 within 30%. DD-PBE0's was 7%, r²SCAN's 10% and PBEsol's 19%. HSE06's median error in 16 measured quadrupole couplings' sizes was 8%, and 58 of 71 centres had the point group of their source's model. Signs weren't checked, and many of the measured values were read from abstracts or from others' tables. Another 8 measured centres have no finished calculation.", "known_error": "In tests in HSE06 on a few centres, the largest coupling of the atom with the most spin changed by up to 7% in a cell twice as large (5 centres, in SiC, AlN, Si₃N₄ and HfO₂), by up to 3% with a higher cutoff and finer grids (9 centres), and by under 1% when relaxed further (10). In the first two of those tests, weaker couplings changed by up to 11% and 6%. All of those were at the Γ point. For five more centres in smaller cells of InGaZnO₄, In₂O₃ and ZnO, three of them at a mean-value point, the higher cutoff and finer grids changed none by over 4%. In narrower gaps the spin reaches further, and the errors are larger: for Se⁺ in Si, in PBEsol, 512 sites on a mesh changed the nearest Si's coupling by about 20%, and a weaker one by over a factor of two. Each PAW file was tested on a few small radicals or free ions, against all-electron X2C in PySCF in the same functional, with the coupling's operator by our own code. Each isotope below has VASP's error in a for the worst test with s-like spin, and for the worst with pure p or d spin, whose a comes from polarisation alone, where there was such a test. Those errors are percentages of the all-electron HSE06 value, and a positive one lies on the side away from zero. With p or d spin, much of r²SCAN's and PBEsol's difference from HSE06 in a is this error in the core's treatment, so b and the atoms' spins compare the functionals more fairly. The field gradients weren't tested in that way. Quadrupole couplings of B, Zn, Ga, Ge and In may be somewhat off. Searching 61 defects again, with three times the random moves, found a lower state at 7 of their 183 stable charges (4%).", "definitions": "Couplings are for H = S·A·I, with the state's whole spin S, and include the sign of the isotope's magnetic moment. The isotropic part a is the contact term. The axial part b is half of the dipolar principal value of largest size, so an axial tensor has a + 2b along its axis and a − b across it. At g = 2, 28.0 MHz splits a line by 1 mT. Vzz is the electric field gradient's principal value of largest size, and η is |Vxx − Vyy|/|Vzz|. In the methods other than HSE06, b and Vzz are from the principal values whose axes lie nearest to HSE06's. An atom's spin is the net spin, in electrons, of all the space that is nearer to it than to any other atom, so a vacancy's is shared among its neighbours. The parts by angular momentum are those within its PAW sphere, which misses much of a diffuse orbital and can take in some of a neighbour's. Places are in Å from the defect's middle. They and the axes are in the Cartesian frame of the primitive cell below. A small v is a vacancy.", "notes": ["The quadrupole coupling of Al may be somewhat too small, through its PAW file."], "structure_in_HSE06": {"in_words": "One Ca lies 0.55 Å from a 6-fold site of Al, with 7 O at 2.09 to 2.86 Å and 1 Cl at 2.51 Å. One Cl lies on a 4-fold site of O, with 3 Al at 2.13 to 2.24 Å, 1 Ca at 2.51 Å and 5 O at 2.70 to 2.74 Å. Those two atoms are 2.51 Å apart.", "atoms_as_element_x_y_z_spin": ["Ca -0.41 0.77 0.90 0.02", "Cl 0.41 -0.77 -0.90 0.00", "O -1.43 -1.02 1.24 0.00", "O -1.31 2.62 1.28 0.40", "O 1.62 0.44 1.31 0.00", "Al -0.50 -2.39 -1.94 0.00", "Al 2.33 -0.81 0.08 0.00", "Al -0.48 0.71 -2.32 0.00", "O 0.34 1.95 -1.03 0.00", "O -1.90 0.61 -1.03 0.00", "O -1.15 4.70 1.10 0.52"]}, "spin_on_all_atoms_by_element": {"HSE06": {"Al": -0.01, "Ca": 0.02, "Cl": 0.0, "O": 1.0}, "DD-PBE0": {"Al": -0.02, "Ca": 0.02, "Cl": 0.0, "O": 1.0}, "r²SCAN": {"Al": -0.01, "Ca": 0.02, "Cl": 0.0, "O": 0.99}, "PBEsol": {"Al": -0.01, "Ca": 0.02, "Cl": 0.01, "O": 0.98}}, "isotopes": {"⁴³Ca": {"I": "7/2", "γ/2π_MHz/T": -2.869, "Q_barn": -0.0408, "natural_abundance_percent": 0.135, "tests_on_radicals": {"with s-like spin": {"all_electron_a_in_HSE06_MHz": -299, "VASP's_error_percent": {"HSE06": 2, "r²SCAN": 3, "PBEsol": 3}}, "VASP's_error_in_b_in_HSE06_percent": -3}}, "³⁵Cl": {"I": "3/2", "γ/2π_MHz/T": 4.177, "Q_barn": -0.0817, "natural_abundance_percent": 75.78, "tests_on_radicals": {"with s-like spin": {"all_electron_a_in_HSE06_MHz": 75.1, "VASP's_error_percent": {"HSE06": 2, "r²SCAN": -10, "PBEsol": 9}}, "with pure p spin": {"all_electron_a_in_HSE06_MHz": -17.0, "VASP's_error_percent": {"HSE06": -28, "r²SCAN": 82, "PBEsol": -97}}, "VASP's_error_in_b_in_HSE06_percent": 0}}, "¹⁷O": {"I": "5/2", "γ/2π_MHz/T": -5.774, "Q_barn": -0.0256, "natural_abundance_percent": 0.038, "tests_on_radicals": {"with s-like spin": {"all_electron_a_in_HSE06_MHz": -275, "VASP's_error_percent": {"HSE06": 3, "r²SCAN": 15, "PBEsol": 6}}, "with pure p spin": {"all_electron_a_in_HSE06_MHz": -58.8, "VASP's_error_percent": {"HSE06": 5, "r²SCAN": 69, "PBEsol": 19}}, "VASP's_error_in_b_in_HSE06_percent": 2}}, "²⁷Al": {"I": "5/2", "γ/2π_MHz/T": 11.103, "Q_barn": 0.1466, "natural_abundance_percent": 100.0, "tests_on_radicals": {"with s-like spin": {"all_electron_a_in_HSE06_MHz": 640, "VASP's_error_percent": {"HSE06": -1, "r²SCAN": -5, "PBEsol": 0}}, "with pure p spin": {"all_electron_a_in_HSE06_MHz": -118, "VASP's_error_percent": {"HSE06": 4, "r²SCAN": 11, "PBEsol": -4}}, "VASP's_error_in_b_in_HSE06_percent": 0}}}, "about_the_shells": "No symmetry was imposed on the runs. The approximate point group has those of the crystal's operations that keep the nearby atoms within 0.07 Å (0.2 Å in a flexible network, if its bonds match), and the main spins and their couplings within 15%, in HSE06 or on a mesh if one was run. Spins and tensors are averaged over it, since the supercell and its k-point often have less symmetry than the defect. Where they split like nuclei by more than that, the group found is too low. A shell is the nuclei of one element that lie about as far from the defect's middle and whose principal values match within about 5% of the largest, by symmetry or by chance. Its values are their mean, and its place, neighbours and axis are those of one of them. Only the defect's own atoms, those with the most spin and the most strongly coupled are given, and none that lies nearly as close to the defect's image in the next cell. The values are for one frozen structure, whose spin can be gathered on fewer atoms than ESR finds. A real centre that hops or tunnels between like distortions shows their average, and one on another of the host's sites may differ.", "approximate_point_group": "C1", "shells": [{"nucleus": "⁴³Ca", "count": 1, "role": "the defect's own", "place_Å": "-0.41 0.77 0.90", "from_the_nearest_atom_with_the_most_spin_Å": 4.0, "neighbours": "7 O at 2.09 to 2.86 Å and 1 Cl at 2.51 Å", "spin_on_each_atom": {"HSE06": 0.016, "DD-PBE0": 0.015, "r²SCAN": 0.017, "PBEsol": 0.019}, "spin_in_its_sphere_in_HSE06": {"s": 0.003, "p": 0.006, "d": 0.011}, "isotropic_a_MHz": {"HSE06": -12.8, "DD-PBE0": -13.3, "r²SCAN": -11.4, "PBEsol": -7.42}, "axial_b_MHz": {"HSE06": -3.73, "DD-PBE0": -3.59, "r²SCAN": -4.01, "PBEsol": -4.4}, "principal_values_in_HSE06_MHz": [-20.3, -9.12, -9.1], "axis_of_b_in_HSE06": "-0.53 0.82 0.21", "quadrupole_coupling_eQVzz/h_MHz": {"HSE06": -5.25, "DD-PBE0": -5.32, "r²SCAN": -5.14, "PBEsol": -5.03}, "η_in_HSE06": 0.22}, {"nucleus": "³⁵Cl", "count": 1, "role": "the defect's own", "place_Å": "0.41 -0.77 -0.90", "from_the_nearest_atom_with_the_most_spin_Å": 6.03, "neighbours": "3 Al at 2.13 to 2.24 Å and 1 Ca at 2.51 Å", "spin_on_each_atom": {"HSE06": 0.002, "DD-PBE0": 0.002, "r²SCAN": 0.004, "PBEsol": 0.006}, "spin_in_its_sphere_in_HSE06": {"p": 0.002}, "isotropic_a_MHz": {"HSE06": 0.51, "DD-PBE0": 0.47, "r²SCAN": 0.73, "PBEsol": 0.62}, "axial_b_MHz": {"HSE06": 0.53, "DD-PBE0": 0.44, "r²SCAN": 0.84, "PBEsol": 1.36}, "principal_values_in_HSE06_MHz": [1.57, -0.04, -0.01], "axis_of_b_in_HSE06": "-0.48 0.50 0.72", "quadrupole_coupling_eQVzz/h_MHz": {"HSE06": 16.3, "DD-PBE0": 16.3, "r²SCAN": 15.8, "PBEsol": 15.8}, "η_in_HSE06": 0.87}, {"nucleus": "¹⁷O", "count": 1, "role": "the one with the most spin in HSE06", "place_Å": "-1.15 4.70 1.10", "neighbours": "4 Al at 1.87 to 2.22 Å and 1 O at 2.09 Å", "spin_on_each_atom": {"HSE06": 0.522, "DD-PBE0": 0.541, "r²SCAN": 0.478, "PBEsol": 0.427}, "spin_in_its_sphere_in_HSE06": {"s": 0.012, "p": 0.447}, "isotropic_a_MHz": {"HSE06": -64.5, "DD-PBE0": -70.9, "r²SCAN": -85.9, "PBEsol": -39.7}, "core's_part_of_a_in_HSE06_MHz": 72.4, "axial_b_MHz": {"HSE06": -86.0, "DD-PBE0": -89.2, "r²SCAN": -79.4, "PBEsol": -68.8}, "principal_values_in_HSE06_MHz": [-237, 21.7, 21.5], "axis_of_b_in_HSE06": "0.09 0.93 -0.37", "quadrupole_coupling_eQVzz/h_MHz": {"HSE06": -8.72, "DD-PBE0": -9.17, "r²SCAN": -7.73, "PBEsol": -6.44}, "η_in_HSE06": 0.38}, {"nucleus": "¹⁷O", "count": 1, "place_Å": "-1.31 2.62 1.27", "from_the_nearest_atom_with_the_most_spin_Å": 2.09, "neighbours": "3 Al at 1.85 to 1.94 Å, 1 Ca at 2.09 Å and 1 O at 2.09 Å", "spin_on_each_atom": {"HSE06": 0.4, "DD-PBE0": 0.401, "r²SCAN": 0.386, "PBEsol": 0.355}, "spin_in_its_sphere_in_HSE06": {"s": 0.012, "p": 0.346}, "isotropic_a_MHz": {"HSE06": -81.5, "DD-PBE0": -87.4, "r²SCAN": -93.9, "PBEsol": -58.1}, "core's_part_of_a_in_HSE06_MHz": 56.1, "axial_b_MHz": {"HSE06": -67.5, "DD-PBE0": -68.1, "r²SCAN": -65.1, "PBEsol": -57.9}, "principal_values_in_HSE06_MHz": [-217, -14.2, -13.6], "axis_of_b_in_HSE06": "-0.16 0.99 0.00", "quadrupole_coupling_eQVzz/h_MHz": {"HSE06": -6.02, "DD-PBE0": -6.13, "r²SCAN": -5.52, "PBEsol": -4.66}, "η_in_HSE06": 0.26}, {"nucleus": "²⁷Al", "count": 1, "place_Å": "-0.34 3.35 2.67", "from_the_nearest_atom_with_the_most_spin_Å": 2.22, "neighbours": "6 O at 1.78 to 2.22 Å", "spin_on_each_atom": {"HSE06": -0.007, "DD-PBE0": -0.008, "r²SCAN": -0.005, "PBEsol": -0.002}, "spin_in_its_sphere_in_HSE06": {"s": -0.003, "p": -0.004, "d": -0.001}, "isotropic_a_MHz": {"HSE06": -22.2, "DD-PBE0": -24.5, "r²SCAN": -17.6, "PBEsol": -13.9}, "axial_b_MHz": {"HSE06": 0.45, "DD-PBE0": 0.49, "r²SCAN": 0.37, "PBEsol": 0.0}, "principal_values_in_HSE06_MHz": [-22.9, -22.3, -21.3], "axis_of_b_in_HSE06": "0.47 0.64 0.61", "quadrupole_coupling_eQVzz/h_MHz": {"HSE06": -7.65, "DD-PBE0": -7.67, "r²SCAN": -7.53, "PBEsol": -7.65}, "η_in_HSE06": 0.73}, {"nucleus": "²⁷Al", "count": 1, "place_Å": "-0.38 3.40 -0.23", "from_the_nearest_atom_with_the_most_spin_Å": 2.01, "neighbours": "6 O at 1.80 to 2.04 Å", "spin_on_each_atom": {"HSE06": -0.007, "DD-PBE0": -0.008, "r²SCAN": -0.006, "PBEsol": -0.005}, "spin_in_its_sphere_in_HSE06": {"s": -0.002, "p": -0.003, "d": -0.002}, "isotropic_a_MHz": {"HSE06": -13.6, "DD-PBE0": -14.5, "r²SCAN": -12.1, "PBEsol": -11.6}, "axial_b_MHz": {"HSE06": 0.62, "DD-PBE0": 0.57, "r²SCAN": 0.63, "PBEsol": 0.66}, "principal_values_in_HSE06_MHz": [-14.8, -13.7, -12.4], "quadrupole_coupling_eQVzz/h_MHz": {"HSE06": 5.54, "DD-PBE0": 5.58, "r²SCAN": 5.34, "PBEsol": 5.4}, "η_in_HSE06": 0.33}, {"nucleus": "²⁷Al", "count": 1, "place_Å": "-2.85 4.73 0.32", "from_the_nearest_atom_with_the_most_spin_Å": 1.87, "neighbours": "6 O at 1.85 to 1.97 Å", "spin_on_each_atom": {"HSE06": -0.005, "DD-PBE0": -0.005, "r²SCAN": -0.005, "PBEsol": -0.003}, "spin_in_its_sphere_in_HSE06": {"s": -0.001, "p": -0.003, "d": -0.001}, "isotropic_a_MHz": {"HSE06": -12.1, "DD-PBE0": -12.7, "r²SCAN": -11.7, "PBEsol": -10.1}, "axial_b_MHz": {"HSE06": 0.78, "DD-PBE0": 0.78, "r²SCAN": 0.68, "PBEsol": 0.64}, "principal_values_in_HSE06_MHz": [-13.3, -12.6, -10.6], "axis_of_b_in_HSE06": "0.87 -0.28 0.41", "quadrupole_coupling_eQVzz/h_MHz": {"HSE06": -1.24, "DD-PBE0": -1.23, "r²SCAN": -1.28, "PBEsol": -1.46}, "η_in_HSE06": 0.92}, {"nucleus": "¹⁷O", "count": 1, "place_Å": "-1.30 7.45 1.22", "from_the_nearest_atom_with_the_most_spin_Å": 2.76, "neighbours": "4 Al at 1.84 to 1.98 Å", "spin_on_each_atom": {"HSE06": 0.023, "DD-PBE0": 0.021, "r²SCAN": 0.03, "PBEsol": 0.034}, "spin_in_its_sphere_in_HSE06": {"s": 0.001, "p": 0.021}, "isotropic_a_MHz": {"HSE06": -3.92, "DD-PBE0": -4.26, "r²SCAN": -5.27, "PBEsol": -2.49}, "core's_part_of_a_in_HSE06_MHz": 3.41, "axial_b_MHz": {"HSE06": -4.34, "DD-PBE0": -3.98, "r²SCAN": -5.39, "PBEsol": -5.78}, "principal_values_in_HSE06_MHz": [-12.6, 0.44, 0.41], "axis_of_b_in_HSE06": "-0.17 0.96 0.21", "quadrupole_coupling_eQVzz/h_MHz": {"HSE06": 2.24, "DD-PBE0": 2.27, "r²SCAN": 2.04, "PBEsol": 1.93}, "η_in_HSE06": 0.58}], "agreement_between_methods": {"about": "Each is against HSE06. The overlap is 1 − Σ|s − s′|/Σ(|s| + |s′|) over all atoms, and is 1 where their spins are the same. The counts and the mean are over the shells above that have a principal value of 5 MHz or more in HSE06, and the mean is of the changes' sizes, in the principal value whose axis lies nearest to that of HSE06's largest.", "DD-PBE0": {"overlap_of_the_atoms'_spins": 0.98, "shells_with_the_same_sign_of_a": "7 of 7", "same_strongest_shell": true, "mean_change_in_the_largest_principal_value_percent": 5}, "r²SCAN": {"overlap_of_the_atoms'_spins": 0.94, "shells_with_the_same_sign_of_a": "7 of 7", "same_strongest_shell": true, "mean_change_in_the_largest_principal_value_percent": 11}, "PBEsol": {"overlap_of_the_atoms'_spins": 0.87, "shells_with_the_same_sign_of_a": "7 of 7", "same_strongest_shell": true, "mean_change_in_the_largest_principal_value_percent": 20}}, "host_crystal": {"space_group": "R-3c", "primitive_cell_Å": ["-4.7596 0.0000 0.0000", "2.3798 -4.1219 0.0000", "-2.3798 1.3740 4.3321"], "supercell_matrix": [[-2, -3, -1], [0, 2, -1], [3, 0, -1]], "nearest_image_Å": 12.7}, "run_times": ["a rough start in PBEsol or PBEsol+U, an HSE06 relaxation, and the couplings in HSE06 and then in the three other methods, in VASP (190 atoms): 3,363 s on 16 vCPUs (AMD EPYC)."]}